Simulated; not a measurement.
{"formula": "CsK2GaBi2", "space_group": "Ibam", "property": "electric field gradients and quadrupole couplings", "method": {"name": "r²SCAN+rVV10", "program": "dft", "known_error": "In our tests on 74 crystals, 83 quadrupole couplings of various elements lay typically 10% from the measured ones, and within 25% four times in five, though small ones can be far off."}, "notes": ["The gradients are for atoms at rest. Vzz is the tensor's principal value of largest size. A coupling is the size of eQVzz/h, for the isotope's tabulated quadrupole moment Q (Stone, IAEA, INDC(NDS)-0833, 2021, and for Bi arXiv:2503.19488). The gradients are calculated with harder PAW data than usual, which can change the gradients at elements other than Bi by about a tenth.", "Spin–orbit coupling is left out, which can move the gradients at and beside Bi. In our tests it moved some heavy elements' by next to nothing, and Bi's in Bi₂Se₃ by over half.", "The remaining notes are on the crystal's structure and ground state.", "Without spin–orbit coupling, the gap in r²SCAN+rVV10 of a compound of Pb, Bi or Po can be far wider than the real one, as it is in PbTe and Bi₂Te₃.", "With spin–orbit coupling a gap in r²SCAN+rVV10 is usually too narrow, so it needn't be nearer the real one than the gap without."], "values": {"sites": {"Cs": {"Vzz_1e21_V_per_m2": -13.8, "asymmetry": 0.02, "isotope": "133Cs", "quadrupole_coupling_size_MHz": 1.14, "highest_NQR_line_MHz": 0.245}, "K": {"Vzz_1e21_V_per_m2": -2.26, "asymmetry": 0.16, "isotope": "39K", "quadrupole_coupling_size_MHz": 3.3, "highest_NQR_line_MHz": 1.66}, "Ga": {"Vzz_1e21_V_per_m2": 0.86, "asymmetry": 0.34, "isotope": "69Ga", "quadrupole_coupling_size_MHz": 3.55, "highest_NQR_line_MHz": 1.81}, "Bi": {"Vzz_1e21_V_per_m2": -52.3, "asymmetry": 0.61, "Vzz_axis": "at 89° to its shortest bond (to Ga)", "isotope": "209Bi", "quadrupole_coupling_size_MHz": 533, "highest_NQR_line_MHz": 86.2}}}, "structure": {"cell": {"a": 9.667, "b": 13.9, "c": 7.503}, "sites": [["Cs", "4a", 0, 0, 0.25], ["K", "8j", 0.1685, 0.3255, 0], ["Ga", "4b", 0.5, 0, 0.25], ["Bi", "8j", 0.1716, 0.5961, 0]], "relaxed_in": "r²SCAN+rVV10", "starting_structure": "a calculated one from the Alexandria database"}, "ground_state": {"method": "r²SCAN+rVV10", "program": "dft", "energy_above_hull_meV_per_atom": 44, "magnetic_order": "none"}, "notes_on_the_results": {"notes": ["By Löwdin's projections, Bi's p orbital along the axis of Vzz holds 1.55 electrons, and the two across it 1.19 each on average. These counts move charge from anions to cations, so they compare only between sites with like neighbours, and to about 0.03 electron. In our tests such counts followed large changes of a gradient, but not always those of about 10%."]}, "run_times": {"this_property": ["r²SCAN+rVV10 single point with electric field gradients (12 atoms, 75 k-points, 800 eV cutoff): 56 s on 16 vCPUs (Intel Xeon).", "r²SCAN+rVV10 single point (12 atoms, 75 k-points): 39 s on 4 vCPUs (Intel Xeon).", "Together these used 18 vCPU-minutes."]}}